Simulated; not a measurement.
{"material": "A free film of monoclinic (P2₁/c) Hf0.5Zr0.5O2 with (010) faces, 8 layers of cations thick, at its crystal's own lattice, bare", "series": ["A free film of Hf0.5Zr0.5O2 with faces that come from the fluorite cube's {100}, 8 layers of cations thick, at its crystal's own lattice, bare. What changes is the phase and its face.", "A free film of monoclinic (P2₁/c) Hf0.5Zr0.5O2 with (010) faces, at its crystal's own lattice, bare. What changes is the thickness.", "A free film of a compound in the phase monoclinic (P2₁/c) with (010) faces, 8 layers of cations thick, at its crystal's own lattice, bare. What changes is the compound."], "method": "Plane-wave PAW DFT in VASP 6.6.1, with static nuclei and a 600 eV cutoff, on a neutral periodic film of Zr8Hf8O32 with 14 Å of vacuum and a dipole correction. It was cut from the crystal's r²SCAN+rVV10 structure (indexed on a cell of 5.107, 5.209 and 5.268 Å at 90.0°, 99.2° and 90.0°), with a face of 5.107 × 5.268 Å at 80.8°. Hf and Zr fill alternate planes, which cross the film. Energies are on a 2×2 k-mesh that is shifted off Γ. Levels are on a 2×2 one with Γ, which can miss a band's edge, and so are HSE06's energies, as differences from r²SCAN+rVV10's. One-shot HSE06 is HSE06's energy and levels on r²SCAN+rVV10's orbitals, without self-consistency. There is no vibrational energy, substrate or electrode. The learned potential PET-MAD, with an electrostatic term of ours, relaxed 340 arrangements of a face on 1 cut between the layers of cations, with the inside held, and then 10 whole films. It also relaxed 19 starts made from the forms that like films take at another thickness or strain, in a smaller cell or in a like compound, or from its own with Hf and Zr exchanged. With steps from PET-MAD, r²SCAN+rVV10 relaxed 1 structure. No larger cell was searched, and no other phase unless this film or a like one fell into it. Every atom was free, with no symmetry. The other functionals' values are single points on that structure and on its crystal's. By our own marks, a film keeps its phase if at most a twentieth of its middle layers' bonds break, as few are new, and as vectors they lie within 0.42 Å of the crystal's on average. A bond that moves by over 1.2 Å counts as broken.", "known_errors": ["r²SCAN+rVV10's bare surface energies, as means over Wulff shapes, against 17 measured on oxides, nearly all by calorimetry on powders: 28% off on average (our mark is 25%), and 7 are too large in size; the changes between them are 79% off (mark 50%), and 37 of 49 go the right way. This missed our marks. The measurements disagree too: monoclinic ZrO2 has 3.45 J/m² by its heat of solution (Radha et al., 2009), and 1.93 by that of adsorbing water (Drazin and Castro, 2015).", "r²SCAN+rVV10's shifts of the outer atoms, against 18 from diffraction on TiO2, Al2O3, MgO and ZnO: 64% off on average (our mark is 40%), and 12 are too large in size; 16 of 18 have the right sign. This missed our marks.", "The crystals' ionisation energies in HSE06, one-shot or self-consistent, against 9 from photoemission on oxides and GaN: 7% off on average (our mark is 10%), and 3 are too large in size; the changes between them are 71% off (mark 50%), and 24 of 27 go the right way. This missed our marks.", "A search with twice the effort, from another seed, found a lower form, by over 0.02 J/m², in 0 of 40 bare films that keep their phase. The largest gain was 0.00 J/m², or 0% of their mean surface energy.", "The records give the forms so found, but a film with no such start may have missed as much.", "In PBEsol, Quantum ESPRESSO's energies for each area differ from VASP's by 1.1% on average, in 82 of our bare films.", "On average over the 306 of our bare Hf0.5Zr0.5O2 films that had both, one-shot HSE06 differs from self-consistent HSE06 by 0.2% in the energy for each area, +0.05 eV (+0.6%) in the ionisation energy and +0.13 eV (+2.4%) in the gap."], "thickness_at_the_crystal's_density_nm": 2.08, "r²SCAN+rVV10_phase": "Of the 70 bonds that its middle has as cut, it has broken 2, and it has made 0 new. As vectors they lie 0.18 Å from the crystal's. The coordination there is 6.7. So it keeps its phase.", "energies": {"about": "The film's energy over that of its crystal, for the area of its two faces, so it's their mean.", "surface_energy_J_per_m2": {"r²SCAN+rVV10": 1.709, "r²SCAN": 1.486, "PBEsol": 1.415, "LDA": 1.665, "one-shot HSE06": 1.379, "HSE06": 1.378, "spread_as_percent_of_the_main_value": 19}, "the_compound's_usual_phase": "monoclinic (P2₁/c)", "the_film's_energy_over_that_phase's_crystal_meV_per_cation": {"r²SCAN+rVV10": 354.1, "r²SCAN": 307.9, "PBEsol": 293.2, "LDA": 344.9, "one-shot HSE06": 285.7, "HSE06": 285.5}}, "r²SCAN+rVV10_stress": {"about": "The film's stress beyond its crystal's, as the mean of its two faces. It's positive where a face would shrink, and x is along the cell's first axis.", "surface_stress_N_per_m": {"xx": 0.91, "yy": 4.66, "xy": 0.37}}, "levels_eV": {"the_top's_vacuum_over_the_bottom's": {"r²SCAN+rVV10": -0.03, "r²SCAN": -0.03, "PBEsol": -0.02, "LDA": -0.03, "HSE06": -0.04}, "about_the_edges": "Against the vacuum beside each face. The film's own edges are its last filled and first empty levels, wherever in the film they lie. The crystal's edges are those of the bulk, placed by the mean potential at the middle layers' cations, so they leave out surface states and confinement.", "the_film's_own_edges": {"r²SCAN+rVV10": {"top": {"ionisation_energy": 8.18, "electron_affinity": 4.12}, "bottom": {"ionisation_energy": 8.2, "electron_affinity": 4.15}, "gap": 4.05}, "one-shot HSE06": {"top": {"ionisation_energy": 8.91, "electron_affinity": 3.66}, "bottom": {"ionisation_energy": 8.94, "electron_affinity": 3.69}, "gap": 5.25}, "HSE06": {"top": {"ionisation_energy": 8.92, "electron_affinity": 3.76}, "bottom": {"ionisation_energy": 8.96, "electron_affinity": 3.79}, "gap": 5.16}}, "the_crystal's_edges": {"r²SCAN+rVV10": {"top": {"ionisation_energy": 8.14, "electron_affinity": 3.87}, "bottom": {"ionisation_energy": 8.17, "electron_affinity": 3.9}, "gap": 4.27}, "one-shot HSE06": {"top": {"ionisation_energy": 8.87, "electron_affinity": 3.42}, "bottom": {"ionisation_energy": 8.9, "electron_affinity": 3.45}, "gap": 5.45}, "HSE06": {"top": {"ionisation_energy": 8.88, "electron_affinity": 3.53}, "bottom": {"ionisation_energy": 8.92, "electron_affinity": 3.57}, "gap": 5.35}}}, "r²SCAN+rVV10_structure": {"about": "Coordinations are Hoppe's effective ones, with their weighted bond lengths. An anion's charge is Bader's, with its hydrogens'. A face's anions are those down to 1.2 Å under its outer layer of cations.", "space_group_within_0.05_A": "P1", "its_cut_leaves_two_like_faces": true, "the_crystal": {"coordination": 6.7, "bond_A": 2.134, "bader_charge_e": 2.66, "anions": ["4 O on 3 cations at 2.09 Å, -1.31 e", "4 O on 4 cations at 2.20 Å, -1.36 e"]}, "layers_of_cations_from_the_top": {"coordination": [5.3, 6.5, 6.6, 6.7, 6.7, 6.6, 6.5, 5.2], "bond_A": [2.086, 2.137, 2.13, 2.132, 2.132, 2.131, 2.136, 2.083], "bader_charge_e": [2.62, 2.65, 2.66, 2.66, 2.66, 2.66, 2.65, 2.61]}, "spacings_between_them_A": [2.398, 2.644, 2.592, 2.615, 2.592, 2.648, 2.395], "their_changes_from_the_crystal's_percent": [-7.9, 1.5, -0.5, 0.4, -0.5, 1.7, -8.0], "each_face's_anions_and_any_foreign_ones_inside": {"top": ["2 O on 2 cations at 1.98 Å, -1.24 e", "2 O on 4 cations at 2.23 Å, -1.37 e"], "bottom": ["2 O on 2 cations at 1.98 Å, -1.24 e", "2 O on 4 cations at 2.22 Å, -1.37 e"]}, "cell_A": [[5.107, 0.0, 0.0], [0.842, 5.201, 0.0], [0.0, 0.0, 34.0]], "fractional_positions": {"O": "0.4924 0.5083 0.7941; 0.0016 0.0024 0.7936; 0.9947 0.5116 0.7399; 0.4994 0.9993 0.7388; 0.5037 0.5016 0.7181; 0.9932 0.0223 0.7159; 0.0941 0.6213 0.6654; 0.5381 0.0244 0.6587; 0.6047 0.5419 0.6455; 0.0673 0.1528 0.6409; 0.9303 0.8463 0.5902; 0.4483 0.0304 0.5772; 0.4372 0.5341 0.5758; 0.9228 0.3497 0.5625; 0.0657 0.6689 0.5128; 0.5501 0.9888 0.5024; 0.5493 0.4929 0.4978; 0.0704 0.1662 0.4864; 0.9300 0.8477 0.4363; 0.4389 0.0290 0.4244; 0.4484 0.5344 0.4230; 0.9278 0.3498 0.4092; 0.0604 0.6490 0.3575; 0.6145 0.0457 0.3558; 0.5371 0.5310 0.3412; 0.1047 0.1120 0.3336; 0.9937 0.5192 0.2836; 0.5127 0.9896 0.2824; 0.4979 0.4997 0.2611; 0.0025 0.9979 0.2597; 0.9972 0.4961 0.2061; 0.5028 0.9993 0.2059", "Zr": "0.7461 0.2539 0.7639; 0.2420 0.2648 0.6915; 0.7235 0.2311 0.6086; 0.2760 0.3011 0.5318; 0.7243 0.2206 0.4548; 0.2818 0.3009 0.3791; 0.7500 0.2391 0.3073; 0.2522 0.2492 0.2361", "Hf": "0.2491 0.7556 0.7620; 0.7456 0.7433 0.6934; 0.2812 0.8004 0.6207; 0.7233 0.7208 0.5450; 0.2774 0.8011 0.4681; 0.7249 0.7293 0.3913; 0.2431 0.7576 0.3074; 0.7501 0.7469 0.2377"}}, "run_times": ["a crystal's r²SCAN+rVV10 relaxation in VASP, with steps from PET-MAD, 5 runs (12 to 24 atoms): 246 to 776 s each on 16 vCPUs (AMD EPYC, Intel Xeon).", "a search of the faces with the learned potential PET-MAD, 2 runs (48 atoms): 219 to 394 s each on 16 vCPUs (AMD EPYC).", "a film's r²SCAN+rVV10 relaxation in VASP, with steps from PET-MAD (48 atoms): 654 s on 16 vCPUs (AMD EPYC).", "relaxations with the learned potential PET-MAD, 2 runs (48 atoms): 23 to 52 s each on 8 vCPUs (AMD EPYC, Intel Xeon).", "a film's single points in VASP, in r²SCAN+rVV10, r²SCAN, PBEsol and the LDA, with Bader's charges by critic2 (48 atoms): 2,214 s on 16 vCPUs (AMD EPYC).", "a film's one-shot HSE06 single point in VASP, after one in r²SCAN+rVV10 (48 atoms): 523 s on 16 vCPUs (AMD EPYC).", "a film's HSE06 single point in VASP, after one in r²SCAN+rVV10 (48 atoms): 3,706 s on 32 vCPUs (AMD EPYC).", "a crystal's single points in VASP, in r²SCAN+rVV10, r²SCAN, PBEsol and the LDA, with Bader's charges by critic2 (12 atoms): 145 s on 8 vCPUs (Intel Xeon).", "a crystal's one-shot HSE06 single point in VASP, after one in r²SCAN+rVV10, 2 runs (12 atoms): 94 to 210 s each on 8 vCPUs (AMD EPYC, Intel Xeon).", "a crystal's HSE06 single point in VASP, after one in r²SCAN+rVV10 (12 atoms): 1,157 s on 16 vCPUs (AMD EPYC).", "a crystal's single points in VASP, in r²SCAN+rVV10, r²SCAN, PBEsol and the LDA, with Bader's charges by critic2 (12 atoms): 322 s on 16 vCPUs (AMD EPYC).", "a crystal's HSE06 single point in VASP, after one in r²SCAN+rVV10 (12 atoms): 929 s on 32 vCPUs (AMD EPYC)."]}